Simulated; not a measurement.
{"formula": "InN", "space_group": "P6_3mc", "property": "point defect", "of": {"defect": "P on N's site"}, "method": {"name": "r²SCAN supercell at one k-point, searched from several starting structures in PBEsol, corrected for its size, and set against HSE06's band edges, with the energies of the states that are stable or nearly so from a larger supercell of 140 atoms", "program": "VASP 6.6.1, with our DFT code for the band edges and the permittivity, and pydefect 0.10.1 for the correction", "known_error": "This sort of defect wasn't checked systematically, but donors' levels deeper than 0.1 eV were 0.4 eV from measured ones on average, and anion vacancies' 0.6 eV; formation energies were 0.5 eV off for Schottky and Frenkel pairs, nearly all in halides, and a like calculation of neutral oxygen vacancies was 0.8 eV off; those tests had no larger supercell and no host whose gap r²SCAN closes."}, "notes": ["Charges from +4 to −2 were calculated, in a supercell of 72 atoms whose images lie 10.6 Å apart. There, at one mean-value k-point, away from Γ, VASP relaxed 31 defect structures with PBEsol, and then, with r²SCAN, the best at each charge that the defect held. A relaxation stops, often at its first step in the second functional, once it is predicted to gain under 4 meV more in the first or 8 meV in the second, and that gain is counted. One that runs out of steps may have up to 50 meV left. The size correction (after Kumagai and Oba) uses a static permittivity of 13.3 to 15.8 by axis, from our DFT code's perturbation theory with r²SCAN. That functional gives this crystal a direct gap of only 0.07 eV, so the permittivity is a rough one, from a coarse k-mesh that avoids the points of high symmetry."], "caution": "Some of these results are doubtful; see the notes after them.", "structure": {"cell": {"a": 3.548, "c": 5.722}, "sites": [["In", "2b", "1/3", "2/3", 0], ["N", "2b", "1/3", "2/3", 0.3794]], "relaxed_in": "r²SCAN", "starting_structure": "a measured one from the Crystallography Open Database"}, "values": {"host_band_gap_eV": 0.67, "stable_charges": [0], "transition_levels": [], "formation_energy_with_fermi_level_at_valence_band_top_eV": {"+3": 2.13, "+2": 2.14, "+1": 1.9, "0": 1.78}, "formation_energy_with_fermi_level_in_mid_gap_eV": 1.78, "growth_for_these_energies": {"chemical_potentials_from_elements_at_0_K_eV": {"P": -1.31, "N": -0.2}, "in_equilibrium_with": ["elemental In", "solid In₃P₇N₁₂ from our own calculations"]}}, "ground_state": {"method": "r²SCAN", "program": "our DFT code", "energy_above_hull_meV_per_atom": 0, "magnetic_order": "none"}, "notes_on_the_results": {"notes": ["Aligned by the mean electrostatic potential, HSE06's valence-band top lies 0.47 eV below r²SCAN's, and its conduction-band bottom 0.12 eV above r²SCAN's, whose gap is 0.08 eV with the supercell's settings. Unless it is said below, a deep level stays put while those edges move, so its depth changes by that edge's shift.", "With r²SCAN, VASP also relaxed the states that are stable or nearly so in a larger supercell, of 140 atoms whose images lie 13.6 Å apart, and corrected them likewise. That changed their energies by +0.12 eV at +3, +0.20 eV at +2, −0.13 eV at +1 and −0.16 eV at 0. The results include those changes, while the structures and any other state's energy are the first cell's. Counting from the valence-band top, the first cell alone gave (+2/0) at 0.00 eV. A still larger cell might move the formation energy by up to as much again, either way.", "The defect is neutral at every Fermi level, with no level in the gap. No positive state was found to be stable in the gap (though the crossing (+1/0) lies only 0.12 eV inside the valence band).", "At a charge of 0, it has 4 In at 2.41 to 2.44 Å, where N had 4 In at 2.16 Å.", "At a charge of +2 it or the atoms near it can rearrange, but the best such structure that was found misses being stable by 0.36 eV where it comes nearest: it has 1 N at 1.81 Å, where N had 4 In at 2.16 Å, and lies 0.6 Å off the site, and one N atom has moved 1.1 Å towards the defect's site.", "By these energies the crystal can't form from N₂ at 1000 K and 1 bar (−1.03 eV for N), so the growth that needs the least of that gas is taken, whether or not it is the best.", "With the Fermi level at the valence-band top, the formation energy is 3.18 eV at a charge of +4. By these runs that charge is never stable, and in a larger cell the defect may not keep it.", "At a charge of +1, where it isn't stable, the last carriers may be the band's own, which only so small a cell holds near the defect. An electron that might trap itself beside it wasn't sought. Only the nearest neighbours are listed, so longer bonds may be left out.", "The remaining notes are on the crystal's structure and ground state.", "In r²SCAN, a gap as narrow as this crystal's is often half the real one, or less."]}, "run_times": {"this_property": ["Our DFT code, r²SCAN single point, 2 runs (4 atoms): 3 s (196 k-points) and 9 s (4,332 k-points) on 4 vCPUs (AMD EPYC).", "Our DFT code, HSE06 single point with band energies, 2 runs (4 atoms, 320 k-points): 15 s (bands at 1 k-point) and 22 s (bands at 3 k-points) on 16 vCPUs (AMD EPYC).", "Our DFT code, r²SCAN single point with band energies (4 atoms, 320 k-points, bands at 4 k-points): 4 s on 4 vCPUs (AMD EPYC).", "Our DFT code, r²SCAN DFPT permittivity and Born charges with their ground state (4 atoms, 144 k-points): 38 s on 4 vCPUs (AMD EPYC).", "Our DFT code, r²SCAN DFPT Γ-point phonons with their ground state (4 atoms, 144 k-points): 2.7 min on 4 vCPUs (AMD EPYC).", "pydefect, finite-size charge corrections, 39 runs: 2 to 4 s each on 4 vCPUs, summing to 88 s.", "Its runs, timed or not, include those on the perfect crystal, and any on an element, but not those behind its hull of competing phases."]}}